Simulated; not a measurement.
{"formula": "LiZnP", "space_group": "F-43m", "property": "phonon spectrum", "method": {"name": "harmonic phonons by finite displacements in r²SCAN", "program": "The DFT code for the forces and phonopy 4.13 for the interpolation, with our own scripts for the force constants and sums", "known_error": "In our tests of r²SCAN on insulators without moments, the highest optical frequency at Γ, without any longitudinal shift, was typically 1.3% from the measured one (91 crystals) and the entropy at 298 K 1.2% (62), with nine in ten within about 6 and 4%, but one soft polar mode was 30% too low."}, "notes": ["The force constants are from frozen waves at 19 distinct wavevectors, on a superlattice that is at least 22 Å across.", "The LO–TO splitting is from Born charges and ε∞ found by perturbation theory with r²SCAN.", "The optical frequencies at Γ are without the shift of the longitudinal modes.", "The sums over the modes are given whether or not the crystal survives to each temperature, and leave out anharmonicity and thermal expansion.", "An instability between the calculated wavevectors could be missed, as could a weak one to a uniform strain.", "The Debye temperature is that of a Debye spectrum with the same mean frequency, and can lie far from the usual one, which rests on the sound waves.", "The dispersion's lines are in the reciprocal axes of the conventional cell, and run from Γ up to the wave that doubles the primitive cell. A point with * is interpolated, which is least sure for the lowest branches, and can make a real mode imaginary. At ζ = 0 the longitudinal modes have their shift for that direction.", "The remaining notes are on the crystal's structure and ground state.", "The gap in r²SCAN is typically 20 to 30% too narrow, by our tests."], "caution": "The crystal's structure or ground state is in some doubt; see the notes after the results.", "structure": {"cell": {"a": 5.705}, "sites": [["Li", "4a", 0, 0, 0], ["Zn", "4b", 0.5, 0.5, 0.5], ["P", "4c", 0.25, 0.25, 0.25]], "relaxed_in": "r²SCAN", "starting_structure": "a measured one from the Crystallography Open Database"}, "values": {"has_imaginary_modes": false, "highest_frequency_cm-1": 427, "optical_frequencies_at_gamma_cm-1": [233, 233, 233, 377, 377, 377], "highest_longitudinal_frequency_at_gamma_cm-1": 427, "frequencies_at_zone_boundary_cm-1": {"L": [98, 98, 165, 230, 230, 304, 382, 382, 412], "X": [118, 118, 153, 226, 226, 317, 392, 392, 408]}, "dispersion_cm-1": {"(ζ, 0, 0)": {"ζ = 0": [0, 0, 0, 233, 233, 262, 377, 377, 427], "ζ = 1/4": [55, 55, 85, 236, 236, 262, 377, 377, 425], "ζ = 1/2": [90, 90, 142, 236, 236, 272, 382, 382, 420], "ζ = 3/4": [111, 111, 155, 230, 230, 301, 389, 389, 413], "ζ = 1": [118, 118, 153, 226, 226, 317, 392, 392, 408]}, "(ζ, ζ, 0)": {"ζ = 0": [0, 0, 0, 233, 233, 262, 377, 377, 427], "ζ = 1/4": [71, 76, 112, 231, 241, 264, 377, 379, 422], "ζ = 1/2": [111, 114, 149, 227, 255, 287, 381, 388, 405], "ζ = 3/4": [119, 125, 149, 226, 250, 313, 387, 388, 401], "ζ = 1": [118, 118, 153, 226, 226, 317, 392, 392, 408]}, "(ζ, ζ, ζ)": {"ζ = 0": [0, 0, 0, 233, 233, 262, 377, 377, 427], "ζ = 1/8*": [46, 46, 78, 233, 233, 266, 377, 377, 425], "ζ = 1/4": [77, 77, 136, 232, 232, 272, 378, 378, 421], "ζ = 3/8*": [94, 94, 160, 231, 231, 291, 381, 381, 414], "ζ = 1/2": [98, 98, 165, 230, 230, 304, 382, 382, 412]}}, "density_of_states": {"bin_width_cm-1": 25, "percent_of_modes": [0, 0, 1, 4, 16, 7, 5, 0, 0, 20, 4, 5, 4, 0, 0, 25, 8, 0]}, "mean_frequency_cm-1": 256, "mean_frequency_by_element_cm-1": {"Li": 358, "Zn": 138, "P": 272}, "debye_temperature_of_the_mean_frequency_K": 492, "widest_gap_cm-1": 61, "branch_groups": [{"branches": 3, "range_cm-1": [0, 165], "kinetic_energy_percent": {"Zn": 89}}, {"branches": 3, "range_cm-1": [226, 317], "kinetic_energy_percent": {"P": 71, "Li": 20}}, {"branches": 3, "range_cm-1": [377, 427], "kinetic_energy_percent": {"Li": 78, "P": 20}}], "zero_point_energy_meV_per_atom": 47.7, "vibrational_free_energy_meV_per_atom": {"50 K": 47, "100 K": 46, "200 K": 34, "298 K": 13, "600 K": -91, "1000 K": -287}, "vibrational_entropy_J_per_K_mol_atoms": {"50 K": 1.5, "100 K": 6.2, "200 K": 16.4, "298 K": 24.4, "600 K": 40.6, "1000 K": 53.0}, "isochoric_heat_capacity_J_per_K_mol_atoms": {"50 K": 3.8, "100 K": 10.5, "200 K": 18.6, "298 K": 21.6, "600 K": 24.0, "1000 K": 24.6}, "isochoric_specific_heat_at_298_K_J_per_g_K": 0.628, "mean_on_site_force_constant_N_per_m": {"Li": 54, "Zn": 85, "P": 147}, "rms_displacement_along_one_axis_at_298_K_Å": {"Li": 0.114, "Zn": 0.09, "P": 0.076}, "rms_displacement_along_one_axis_at_0_K_Å": {"Li": 0.085, "Zn": 0.046, "P": 0.048}}, "measured": ["The measured highest Raman-active phonon that isn't an LO mode is 363 cm⁻¹, by Raman scattering (Kuriyama et al., Physical Review B, 1993).", "A measured frequency includes anharmonicity, which a harmonic one leaves out, and a mode that the measurement doesn't see can lie higher."], "ground_state": {"method": "r²SCAN", "program": "dft", "energy_above_hull_meV_per_atom": 0, "magnetic_order": "none"}, "notes_on_the_results": {"notes": ["The zone's boundary is listed only where a wave doubles the cell. The softest mode there has 77% of its kinetic energy on Zn and 20% on P, and moves the atoms mostly across the wavevector. Zn moves furthest.", "The remaining notes are on the crystal's structure and ground state.", "Learned potentials relaxed some other structures of this formula and put them higher, and DFT didn't calculate them, so one may still be lower."]}, "run_times": {"this_property": ["r²SCAN single point, 24 runs: from 5 s (3 atoms, 8×8×8 k-mesh) to 21 s (12 atoms, 128 k-points) on 4 vCPUs (AMD EPYC), summing to 6.5 min.", "r²SCAN single point, 45 runs (24 atoms, 64 k-points): 9 to 15 s each on 16 vCPUs (AMD EPYC), summing to 9.0 min.", "r²SCAN DFPT permittivity and Born charges with their ground state (3 atoms, 7×7×7 k-mesh, further k-points of its own for the field's response): 5 s on 4 vCPUs (AMD EPYC).", "phonopy, phonon spectrum and thermal properties from given force constants (3 atoms): 3 s on 4 vCPUs (AMD EPYC).", "phonopy, phonon density of states from given force constants (3 atoms): 5 s on 4 vCPUs (AMD EPYC).", "phonopy, phonon dispersion from given force constants (3 atoms): 2 s on 4 vCPUs (AMD EPYC).", "Together these used 2.8 vCPU-hours."]}}